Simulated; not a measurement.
{"formula": "ThSiO4", "space_group": "P2_1/c", "property": "infrared spectrum", "method": {"name": "r²SCAN, from the harmonic vibrations at Γ and the Born charges", "program": "dft", "known_error": "In our tests of r²SCAN on 200 measured infrared and Raman lines of 41 crystals, half of the frequencies were within 1.6% and nine in ten within 7%, soft ones worst, but no intensity was compared with a measurement."}, "notes": ["By symmetry, the optical modes are 18Ag + 18Bg, seen in Raman spectra alone; and 17Au + 16Bu, seen in infrared spectra alone.", "Only a few kinds of bond are examined in naming a mode's motion, so it may also stretch others.", "The lines are at their harmonic, transverse frequencies. Stability away from Γ wasn't calculated. Intensities are areas, averaged over directions and for a mole of the formula as it's written. A relative one has the largest as 100, and is null where symmetry forbids the line. Brackets give the direction of the field that is absorbed. Only the main shares of the kinetic energy are given.", "The values leave out spin–orbit coupling.", "The remaining notes are on the crystal's structure and ground state.", "A real form can lie above another if it is made at high pressure or temperature. DFT can also misrank two forms, as r²SCAN puts rutile above anatase, and hcp Co above bcc.", "The gap in r²SCAN is typically 20 to 30% too narrow, by our tests."], "caution": "Some of these results are doubtful; see the notes after them.", "structure": {"cell": {"a": 6.511, "b": 6.983, "c": 8.101, "beta": 125.88}, "sites": [["Th", "4e", 0.1853, 0.1541, 0.2834], ["Si", "4e", 0.3097, 0.6622, 0.1978], ["O", "4e", 0.1076, 0.6611, 0.6118], ["O", "4e", 0.1767, 0.002, 0.7485], ["O", "4e", 0.3455, 0.6052, 0.0212], ["O", "4e", 0.3991, 0.2138, 0.12]], "relaxed_in": "r²SCAN", "starting_structure": "a measured one from the Crystallography Open Database"}, "values": {"infrared_active_lines": 33, "strongest_line_cm-1": 965, "its_intensity_km_per_mol": 813, "total_intensity_km_per_mol": 5537, "highest_polar_longitudinal_frequency_cm-1": 1057, "lines": [{"frequency_cm-1": 79, "symmetry": "Ag", "relative_intensity": null, "raman_active": true, "kinetic_energy": "Th 92%"}, {"frequency_cm-1": 81, "symmetry": "Au (∥ b)", "relative_intensity": 0, "raman_active": false, "kinetic_energy": "Th 90%"}, {"frequency_cm-1": 85, "symmetry": "Bg", "relative_intensity": null, "raman_active": true, "kinetic_energy": "Th 84%"}, {"frequency_cm-1": 98, "symmetry": "Ag", "relative_intensity": null, "raman_active": true, "kinetic_energy": "Th 90%"}, {"frequency_cm-1": 103, "symmetry": "Bu (⊥ b)", "relative_intensity": 6, "raman_active": false, "kinetic_energy": "Th 76%, O 18%"}, {"frequency_cm-1": 107, "symmetry": "Au (∥ b)", "relative_intensity": 3, "raman_active": false, "kinetic_energy": "Th 87%"}, {"frequency_cm-1": 110, "symmetry": "Ag", "relative_intensity": null, "raman_active": true, "kinetic_energy": "Th 94%"}, {"frequency_cm-1": 125, "symmetry": "Bg", "relative_intensity": null, "raman_active": true, "kinetic_energy": "Th 70%, O 26%"}, {"frequency_cm-1": 133, "symmetry": "Bg", "relative_intensity": null, "raman_active": true, "kinetic_energy": "Th 93%"}, {"frequency_cm-1": 154, "symmetry": "Bg", "relative_intensity": null, "raman_active": true, "kinetic_energy": "O 67%, Th 28%", "motion": "turns SiO₄ groups"}, {"frequency_cm-1": 154, "symmetry": "Bu (⊥ b)", "relative_intensity": 41, "raman_active": false, "kinetic_energy": "O 67%, Th 22%"}, {"frequency_cm-1": 166, "symmetry": "Au (∥ b)", "relative_intensity": 6, "raman_active": false, "kinetic_energy": "O 81%"}, {"frequency_cm-1": 181, "symmetry": "Ag", "relative_intensity": null, "raman_active": true, "kinetic_energy": "O 91%", "motion": "turns SiO₄ groups"}, {"frequency_cm-1": 188, "symmetry": "Au (∥ b)", "relative_intensity": 35, "raman_active": false, "kinetic_energy": "O 65%, Th 22%", "motion": "stretches Th–O"}, {"frequency_cm-1": 189, "symmetry": "Bu (⊥ b)", "relative_intensity": 27, "raman_active": false, "kinetic_energy": "O 78%", "motion": "stretches Th–O"}, {"frequency_cm-1": 191, "symmetry": "Bg", "relative_intensity": null, "raman_active": true, "kinetic_energy": "O 96%", "motion": "turns SiO₄ groups"}, {"frequency_cm-1": 193, "symmetry": "Ag", "relative_intensity": null, "raman_active": true, "kinetic_energy": "O 69%, Si 25%", "motion": "shifts SiO₄ groups"}, {"frequency_cm-1": 203, "symmetry": "Ag", "relative_intensity": null, "raman_active": true, "kinetic_energy": "O 73%, Si 23%", "motion": "shifts SiO₄ groups"}, {"frequency_cm-1": 221, "symmetry": "Bu (⊥ b)", "relative_intensity": 52, "raman_active": false, "kinetic_energy": "O 61%, Th 22%, Si 16%", "motion": "shifts SiO₄ groups"}, {"frequency_cm-1": 224, "symmetry": "Au (∥ b)", "relative_intensity": 24, "raman_active": false, "kinetic_energy": "O 72%, Si 18%", "motion": "shifts SiO₄ groups"}, {"frequency_cm-1": 224, "symmetry": "Bu (⊥ b)", "relative_intensity": 2, "raman_active": false, "kinetic_energy": "O 70%, Th 16%"}, {"frequency_cm-1": 243, "symmetry": "Bg", "relative_intensity": null, "raman_active": true, "kinetic_energy": "O 71%, Si 25%", "motion": "shifts SiO₄ groups"}, {"frequency_cm-1": 243, "symmetry": "Au (∥ b)", "relative_intensity": 0, "raman_active": false, "kinetic_energy": "O 90%", "motion": "turns SiO₄ groups"}, {"frequency_cm-1": 246, "symmetry": "Bg", "relative_intensity": null, "raman_active": true, "kinetic_energy": "O 73%, Si 20%", "motion": "shifts SiO₄ groups"}, {"frequency_cm-1": 247, "symmetry": "Ag", "relative_intensity": null, "raman_active": true, "kinetic_energy": "O 85%", "motion": "stretches Th–O"}, {"frequency_cm-1": 262, "symmetry": "Bu (⊥ b)", "relative_intensity": 12, "raman_active": false, "kinetic_energy": "O 86%", "motion": "turns SiO₄ groups"}, {"frequency_cm-1": 271, "symmetry": "Ag", "relative_intensity": null, "raman_active": true, "kinetic_energy": "O 81%", "motion": "stretches Th–O"}, {"frequency_cm-1": 280, "symmetry": "Au (∥ b)", "relative_intensity": 3, "raman_active": false, "kinetic_energy": "O 92%", "motion": "turns SiO₄ groups"}, {"frequency_cm-1": 283, "symmetry": "Bg", "relative_intensity": null, "raman_active": true, "kinetic_energy": "O 80%, Si 20%"}, {"frequency_cm-1": 293, "symmetry": "Bu (⊥ b)", "relative_intensity": 6, "raman_active": false, "kinetic_energy": "O 98%", "motion": "turns SiO₄ groups"}, {"frequency_cm-1": 313, "symmetry": "Bg", "relative_intensity": null, "raman_active": true, "kinetic_energy": "O 74%, Si 22%", "motion": "shifts SiO₄ groups"}, {"frequency_cm-1": 317, "symmetry": "Ag", "relative_intensity": null, "raman_active": true, "kinetic_energy": "O 98%", "motion": "turns SiO₄ groups"}, {"frequency_cm-1": 317, "symmetry": "Au (∥ b)", "relative_intensity": 0, "raman_active": false, "kinetic_energy": "O 84%", "motion": "stretches Th–O"}, {"frequency_cm-1": 355, "symmetry": "Bg", "relative_intensity": null, "raman_active": true, "kinetic_energy": "O 96%", "motion": "bends SiO₄ groups"}, {"frequency_cm-1": 359, "symmetry": "Au (∥ b)", "relative_intensity": 0, "raman_active": false, "kinetic_energy": "O 84%, Si 16%", "motion": "bends SiO₄ groups"}, {"frequency_cm-1": 371, "symmetry": "Bu (⊥ b)", "relative_intensity": 4, "raman_active": false, "kinetic_energy": "O 95%", "motion": "stretches Th–O"}, {"frequency_cm-1": 380, "symmetry": "Ag", "relative_intensity": null, "raman_active": true, "kinetic_energy": "O 97%", "motion": "bends SiO₄ groups"}, {"frequency_cm-1": 424, "symmetry": "Au (∥ b)", "relative_intensity": 14, "raman_active": false, "kinetic_energy": "O 73%, Si 26%", "motion": "bends SiO₄ groups"}, {"frequency_cm-1": 425, "symmetry": "Ag", "relative_intensity": null, "raman_active": true, "kinetic_energy": "O 95%", "motion": "bends SiO₄ groups"}, {"frequency_cm-1": 457, "symmetry": "Bu (⊥ b)", "relative_intensity": 11, "raman_active": false, "kinetic_energy": "O 81%, Si 19%", "motion": "bends SiO₄ groups"}, {"frequency_cm-1": 460, "symmetry": "Ag", "relative_intensity": null, "raman_active": true, "kinetic_energy": "O 72%, Si 27%", "motion": "bends SiO₄ groups"}, {"frequency_cm-1": 476, "symmetry": "Au (∥ b)", "relative_intensity": 11, "raman_active": false, "kinetic_energy": "O 85%", "motion": "bends SiO₄ groups"}, {"frequency_cm-1": 485, "symmetry": "Bg", "relative_intensity": null, "raman_active": true, "kinetic_energy": "O 83%", "motion": "bends SiO₄ groups"}, {"frequency_cm-1": 501, "symmetry": "Bu (⊥ b)", "relative_intensity": 26, "raman_active": false, "kinetic_energy": "O 75%, Si 24%", "motion": "bends SiO₄ groups"}, {"frequency_cm-1": 505, "symmetry": "Ag", "relative_intensity": null, "raman_active": true, "kinetic_energy": "O 72%, Si 28%", "motion": "bends SiO₄ groups"}, {"frequency_cm-1": 506, "symmetry": "Au (∥ b)", "relative_intensity": 3, "raman_active": false, "kinetic_energy": "O 88%", "motion": "bends SiO₄ groups"}, {"frequency_cm-1": 515, "symmetry": "Bg", "relative_intensity": null, "raman_active": true, "kinetic_energy": "O 88%", "motion": "bends SiO₄ groups"}, {"frequency_cm-1": 533, "symmetry": "Bu (⊥ b)", "relative_intensity": 5, "raman_active": false, "kinetic_energy": "O 88%", "motion": "bends SiO₄ groups"}, {"frequency_cm-1": 536, "symmetry": "Bg", "relative_intensity": null, "raman_active": true, "kinetic_energy": "O 79%, Si 19%", "motion": "bends SiO₄ groups"}, {"frequency_cm-1": 554, "symmetry": "Bu (⊥ b)", "relative_intensity": 47, "raman_active": false, "kinetic_energy": "O 66%, Si 33%", "motion": "bends SiO₄ groups"}, {"frequency_cm-1": 567, "symmetry": "Ag", "relative_intensity": null, "raman_active": true, "kinetic_energy": "O 70%, Si 28%", "motion": "bends SiO₄ groups"}, {"frequency_cm-1": 571, "symmetry": "Bg", "relative_intensity": null, "raman_active": true, "kinetic_energy": "O 78%, Si 21%", "motion": "bends SiO₄ groups"}, {"frequency_cm-1": 598, "symmetry": "Au (∥ b)", "relative_intensity": 0, "raman_active": false, "kinetic_energy": "O 74%, Si 26%", "motion": "bends SiO₄ groups"}, {"frequency_cm-1": 857, "symmetry": "Au (∥ b)", "relative_intensity": 81, "raman_active": false, "kinetic_energy": "O 68%, Si 32%", "motion": "stretches Si–O antisymmetrically"}, {"frequency_cm-1": 869, "symmetry": "Bu (⊥ b)", "relative_intensity": 7, "raman_active": false, "kinetic_energy": "O 91%", "motion": "stretches Si–O"}, {"frequency_cm-1": 874, "symmetry": "Bg", "relative_intensity": null, "raman_active": true, "kinetic_energy": "O 95%", "motion": "stretches Si–O"}, {"frequency_cm-1": 874, "symmetry": "Ag", "relative_intensity": null, "raman_active": true, "kinetic_energy": "O 73%, Si 27%", "motion": "stretches Si–O"}, {"frequency_cm-1": 875, "symmetry": "Au (∥ b)", "relative_intensity": 44, "raman_active": false, "kinetic_energy": "O 88%", "motion": "stretches Si–O"}, {"frequency_cm-1": 886, "symmetry": "Bu (⊥ b)", "relative_intensity": 8, "raman_active": false, "kinetic_energy": "O 66%, Si 34%", "motion": "stretches Si–O antisymmetrically"}, {"frequency_cm-1": 893, "symmetry": "Bu (⊥ b)", "relative_intensity": 98, "raman_active": false, "kinetic_energy": "O 63%, Si 37%", "motion": "stretches Si–O antisymmetrically"}, {"frequency_cm-1": 895, "symmetry": "Ag", "relative_intensity": null, "raman_active": true, "kinetic_energy": "O 74%, Si 26%", "motion": "stretches Si–O antisymmetrically"}, {"frequency_cm-1": 899, "symmetry": "Ag", "relative_intensity": null, "raman_active": true, "kinetic_energy": "O 77%, Si 23%", "motion": "stretches Si–O"}, {"frequency_cm-1": 902, "symmetry": "Au (∥ b)", "relative_intensity": 0, "raman_active": false, "kinetic_energy": "O 60%, Si 40%", "motion": "stretches Si–O antisymmetrically"}, {"frequency_cm-1": 912, "symmetry": "Bg", "relative_intensity": null, "raman_active": true, "kinetic_energy": "O 62%, Si 38%", "motion": "stretches Si–O antisymmetrically"}, {"frequency_cm-1": 938, "symmetry": "Bg", "relative_intensity": null, "raman_active": true, "kinetic_energy": "O 60%, Si 40%", "motion": "stretches Si–O antisymmetrically"}, {"frequency_cm-1": 957, "symmetry": "Ag", "relative_intensity": null, "raman_active": true, "kinetic_energy": "O 56%, Si 44%", "motion": "stretches Si–O antisymmetrically"}, {"frequency_cm-1": 965, "symmetry": "Bu (⊥ b)", "relative_intensity": 100, "raman_active": false, "kinetic_energy": "O 57%, Si 43%", "motion": "stretches Si–O antisymmetrically"}, {"frequency_cm-1": 979, "symmetry": "Bg", "relative_intensity": null, "raman_active": true, "kinetic_energy": "O 57%, Si 43%", "motion": "stretches Si–O antisymmetrically"}, {"frequency_cm-1": 989, "symmetry": "Au (∥ b)", "relative_intensity": 1, "raman_active": false, "kinetic_energy": "O 58%, Si 42%", "motion": "stretches Si–O antisymmetrically"}]}, "ground_state": {"method": "r²SCAN", "program": "dft", "energy_above_hull_meV_per_atom": 13, "magnetic_order": "none"}, "notes_on_the_results": {"notes": ["The second strongest line, at 893 cm⁻¹, is 98% as strong as the strongest, so a small error could make them change places.", "The Born charges, as means over directions and each element's atoms, are 5.64 for Th, 3.30 for Si and −2.23 for O. A line's dipole needn't follow from the mean Born charges, since their principal values run from −3.11 to −1.13 for O.", "The remaining notes are on the crystal's structure and ground state.", "The crystal lies 13 meV per atom above another structure of this formula, a measured one (COD 9007624) in space group I4_1/amd."]}, "run_times": {"this_property": ["r²SCAN DFPT Γ-point phonons, permittivity and Born charges with their ground state (24 atoms, 36 k-points, further k-points of its own for the field's response): 2.7 min on 4 vCPUs (Intel Xeon 6975P-C)."]}}